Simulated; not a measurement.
{"formula": "Ga3AlO6", "space_group": "P-1", "property": "core-level binding energy in X-ray photoemission", "of": {"line": "Ga 2p3/2"}, "method": {"name": "HSE06 without the valence electrons' spin–orbit coupling, with a core electron taken out of one atom in a supercell of 80 atoms, and the valence electrons relaxed (ΔSCF)", "program": "dft", "known_error": "In our tests without moments, this calculation in HSE06 put 15 measured lines of elements past Ti too low by 0.4 to 2.8 eV, so only differences between one element's crystals should be set against measurements."}, "notes": ["The hole leaves the supercell charged. The DFT code adds 0.62 eV for its periodic images, with the electrons' permittivity of 3.5 to 3.6 that it gives in r²SCAN.", "Counted from the valence band's top, an energy tells as much of that top as of the atom's charge, and a spectrum that is counted from the Fermi level would lie higher.", "The sites of Ga are numbered as the structure lists them, and a value without a site is the mean over its atoms.", "The energies are the calculation's own, with no measured line to set their scale. In the supercell, the DFT code's search for a lower state of the electrons was off. Satellites, vibrations and surfaces are left out.", "The remaining notes are on the crystal's structure and ground state.", "The gap in r²SCAN is typically 20 to 30% too narrow, by our tests."], "structure": {"cell": {"a": 6.001, "b": 6.244, "c": 6.498, "alpha": 71.31, "beta": 62.51, "gamma": 76.06}, "sites": [["Ga", "2i", 0.0764, 0.3186, 0.1892], ["Ga", "2i", 0.1054, 0.1787, 0.7049], ["Ga", "2i", 0.401, 0.8149, 0.2957], ["Al", "2i", 0.4206, 0.6808, 0.8207], ["O", "2i", 0.0618, 0.6551, 0.0613], ["O", "2i", 0.1294, 0.9929, 0.248], ["O", "2i", 0.2335, 0.3286, 0.3884], ["O", "2i", 0.2851, 0.6709, 0.6145], ["O", "2i", 0.3706, 0.998, 0.7633], ["O", "2i", 0.4497, 0.352, 0.9365]], "relaxed_in": "r²SCAN", "starting_structure": "an ordered model of a disordered alloy, made by putting other elements into a structure from the Materials Project or the Crystallography Open Database and relaxing it with the learned potential PET-OMat"}, "values": {"binding_energy_from_the_valence_band_top_eV": 1112.02, "binding_energy_from_the_valence_band_top_by_site_eV": {"Ga1": 1111.95, "Ga2": 1112.05, "Ga3": 1112.07}, "counted_from": "the valence band's top"}, "ground_state": {"method": "r²SCAN", "program": "dft", "energy_above_hull_meV_per_atom": 3, "magnetic_order": "none"}, "notes_on_the_results": {"notes": ["The same calculation in plain r²SCAN gives a mean of 1118.27 eV. Part of that difference is the core's own, and alike in all of the element's crystals."]}, "run_times": {"this_property": ["HSE06 single point (20 atoms, 32 k-points): 20 s on 16 vCPUs (AMD EPYC).", "r²SCAN DFPT permittivity and Born charges with their ground state (20 atoms, 48 k-points, further k-points of its own for the field's response): 1.7 min on 4 vCPUs (Intel Xeon Platinum 8259CL).", "pydefect, image-charge correction: 2 s on 4 vCPUs (Intel Xeon).", "HSE06 ΔSCF core-level binding energy from a ground state and a spin-polarised core-hole run, 3 runs (80 atoms, 8 k-points): 36 to 42 min each on 32 vCPUs (AMD EPYC), summing to 1.9 h.", "r²SCAN single point (20 atoms, 32 k-points): 9 s on 4 vCPUs (AMD EPYC).", "r²SCAN ΔSCF core-level binding energy from a ground state and a spin-polarised core-hole run, 3 runs (80 atoms, 8 k-points): 97 s to 1.7 min each on 16 vCPUs (AMD EPYC), summing to 5.0 min.", "Together these used 62 vCPU-hours."]}}